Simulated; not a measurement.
{"formula": "La3Pd8Ag", "space_group": "R3m", "property": "Bader charges", "method": {"name": "r²SCAN, with Bader's analysis of the density", "program": "our DFT code", "known_error": "In our tests on over 100 crystals, our DFT code's and VASP's mean charges of an element differed by 0.01 e in the median, and by about 0.3 e at most, in perchlorates, where our DFT code's match a calculation with all the electrons."}, "notes": ["Sites are numbered by element in the order of the structure's list, and are given only where an element's atoms differ by 0.05 e or more.", "A Bader charge is not an oxidation state: in a salt it's usually smaller, and in an alloy it also counts how the atoms share the space.", "Our own script averages the atoms' charges, and gives any maximum of the density on a bond between two like atoms of a non-metal or metalloid to those atoms.", "Electrons between the atoms, as in an electride, count as an atom's unless the density has a maximum there."], "values": {"mean_charges_e": {"La": 1.51, "Pd": -0.54, "Ag": -0.2}, "charges_of_unlike_sites_e": {"La1": 1.56, "La2": 1.48, "La3": 1.48, "Pd1": -0.44, "Pd2": -0.63, "Pd3": -0.55, "Pd4": -0.54}, "mean_basin_volumes_Å3": {"La": 20.5, "Pd": 18.7, "Ag": 20.3}}, "structure": {"cell": {"a": 5.453, "c": 26.979}, "sites": [["La", "3a", 0, 0, 0], ["La", "3a", 0, 0, 0.1308], ["La", "3a", 0, 0, 0.5213], ["Pd", "3a", 0, 0, 0.3211], ["Pd", "3a", 0, 0, 0.8214], ["Pd", "9b", 0.1669, 0.8331, 0.4046], ["Pd", "9b", 0.1681, 0.8319, 0.9045], ["Ag", "3a", 0, 0, 0.6411]], "relaxed_in": "r²SCAN", "starting_structure": "a calculated one from the Alexandria database"}, "ground_state": {"method": "r²SCAN", "program": "our DFT code", "energy_above_hull_meV_per_atom": 21, "magnetic_order": "none"}, "run_times": {"this_property": ["Our DFT code, r²SCAN single point with Bader charges (12 atoms, 500 k-points): 61 s on 4 vCPUs (AMD EPYC)."]}}